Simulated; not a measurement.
{"formula": "Ba2Sr6RhIr", "space_group": "Fm-3m", "property": "magnetic ground state among collinear orders", "method": {"name": "r²SCAN", "program": "dft", "known_error": "On metals with no moment on V to Ni or in an f shell in our tests, it told rightly whether a magnet has a net moment or is an antiferromagnet in 4 of 7, gave moments to 7 of 18 that have no magnetic order, and made weak magnets' moments several times too large. Its competing phases and elements may have used any of our builds. Put on one zero, their energies agreed within 0.13 meV per atom in nine of ten, but about one magnetic run in fifty ended in another state."}, "notes": ["The moments are spins alone, and a site's is that within a sphere whose radius is about 0.4 of its atom's shortest bond.", "The values with spin–orbit coupling rest on a further run, with no atom moved and the spins started along c. All the others leave it out.", "r²SCAN can give a metal moments that are too large, or that the real one lacks, and can choose the wrong order."], "caution": "Some of these results are doubtful; see the notes after them.", "structure": {"cell": {"a": 12.07}, "sites": [["Ba", "8c", 0.25, 0.25, 0.25], ["Sr", "24e", 0.2513, 0, 0], ["Rh", "4a", 0, 0, 0], ["Ir", "4b", 0.5, 0.5, 0.5]], "relaxed_in": "r²SCAN", "starting_structure": "a calculated one from the Alexandria database"}, "values": {"magnetic_order": "ferromagnetic", "kind_of_order_is_decided_in_this_method": false, "net_moment_μB_per_formula_unit": 2.34, "magnetisation_T": 0.062, "site_moments_μB": {"Ba": 0.24, "Rh": 0.21, "Ir": 0.14}, "spin_polarisation_at_fermi_level_percent": -50, "with_spin_orbit": {"sizes_of_spin_moments_μB": {"Ba": 0.26, "Rh": 0.21}, "net_spin_moment_μB_per_formula_unit": 2.46}, "without_it_on_the_same_k_points": {"sizes_of_spin_moments_μB": {"Ba": 0.26, "Rh": 0.22}, "net_spin_moment_μB_per_formula_unit": 2.48}, "list_of_orders": [{"order": "parallel spins", "energy_meV_per_magnetic_atom": 0}, {"order": "parallel spins (0.2 μB on only half of the Rh)", "energy_meV_per_magnetic_atom": 3.7}, {"order": "no moments", "energy_meV_per_magnetic_atom": 50}]}, "ground_state": {"method": "r²SCAN", "program": "dft", "energy_above_hull_meV_per_atom": 75}, "notes_on_the_results": {"notes": ["By their coarse meshes of k-points, the list's energies can be several meV off.", "The polarisation is averaged over about 0.1 eV, and is negative since it favours the minority spin.", "The magnetic order is undecided, since the lowest states are too close to rank with confidence. One of them has a net moment of 1.0 μB per formula unit, and the values are for another.", "This is the lowest state found from five collinear starts. The list's distances and energies, per Rh or Ir atom, are from rougher runs with fewer k-points, on the structure relaxed from parallel spins. With the two compared states relaxed and with the full k-points, the best other state lies 47 meV per Rh or Ir atom higher. Most of the moment lies outside the spheres of the atoms that count as magnetic, so these energies aren't couplings between those atoms' spins."]}}